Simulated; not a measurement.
{"formula": "K3YF6", "space_group": "P2_1/c", "property": "formation and cohesive energy", "units": {"formation energy": "eV per atom", "cohesive energy": "eV per atom"}, "notes": ["These energies are for 0 K, without zero-point motion, and without spin–orbit coupling unless their method names it.", "The starting structure is a calculated one from the Materials Project, with 20 atoms in the primitive cell.", "A method without structure_from relaxed the crystal itself. Its time sums all of its runs on this crystal, with any search of magnetic orders. A method with structure_from starts from that ground state, whose runs its time leaves out, and so does one with relaxed_again_from, which then relaxes the crystal by its own method. Runs on elements and free atoms, which many crystals share, are mostly left out too. Machines differ, so like runs' times can differ severalfold. K-points are counted before symmetry."], "calculated": {"the local density approximation": [{"method": "LDA", "program": "our DFT code", "notes": ["Its PAW files were made for PBE, and in tests two programs' LDA formation energies typically differed by 0.01 eV per atom, and by 0.02 in oxides."], "values": {"formation energy": -3.526}, "vCPU_hours": 0.098, "longest_run": "Our DFT code, LDA single point (20 atoms, 120 k-points): 18 s on 4 vCPUs (AMD EPYC)"}], "GGAs": [{"method": "BLYP", "program": "our DFT code", "values": {"formation energy": -3.476}, "vCPU_hours": 0.08, "longest_run": "Our DFT code, BLYP single point (20 atoms, 96 k-points): 12 s on 4 vCPUs (AMD EPYC)"}, {"method": "PBE", "program": "our DFT code", "values": {"formation energy": -3.337}, "vCPU_hours": 0.079, "longest_run": "Our DFT code, PBE single point with band energies (20 atoms, 24 k-points, bands at 25 k-points): 15 s on 4 vCPUs (AMD EPYC)"}, {"method": "PBEsol", "program": "our DFT code", "values": {"formation energy": -3.334}, "vCPU_hours": 0.084, "longest_run": "Our DFT code, PBEsol single point with band energies (20 atoms, 24 k-points, bands at 39 k-points): 15 s on 4 vCPUs (AMD EPYC)"}, {"method": "revPBE", "program": "our DFT code", "values": {"formation energy": -3.255}, "vCPU_hours": 0.08, "longest_run": "Our DFT code, revPBE single point (20 atoms, 96 k-points): 13 s on 4 vCPUs (AMD EPYC)"}, {"method": "RPBE", "program": "our DFT code", "values": {"formation energy": -3.267}, "vCPU_hours": 0.098, "longest_run": "Our DFT code, RPBE single point (20 atoms, 96 k-points): 13 s on 4 vCPUs (AMD EPYC)"}], "GGAs with dispersion forces": [{"method": "BEEF-vdW", "program": "VASP 6.6.1", "values": {"formation energy": -3.496}}, {"method": "optB86b-vdW", "program": "VASP 6.6.1", "values": {"formation energy": -3.478}}, {"method": "PBE+D3", "program": "our DFT code", "values": {"formation energy": -3.395}, "vCPU_hours": 0.088, "longest_run": "Our DFT code, PBE+D3 single point with band energies (20 atoms, 24 k-points, bands at 39 k-points): 14 s on 4 vCPUs (AMD EPYC)"}, {"method": "rev-vdW-DF2", "program": "VASP 6.6.1", "values": {"formation energy": -3.459}}, {"method": "revPBE+D3", "program": "our DFT code", "values": {"formation energy": -3.358}, "vCPU_hours": 0.093, "longest_run": "Our DFT code, revPBE+D3 single point (20 atoms, 96 k-points): 12 s on 4 vCPUs (AMD EPYC)"}, {"method": "rVV10", "program": "VASP 6.6.1", "values": {"formation energy": -3.481}}, {"method": "vdW-DF-cx", "program": "VASP 6.6.1", "values": {"formation energy": -3.416}}, {"method": "vdW-DF2", "program": "VASP 6.6.1", "values": {"formation energy": -3.644}}, {"method": "vdW-DF3-opt2", "program": "VASP 6.6.1", "values": {"formation energy": -3.482}}], "meta-GGAs": [{"method": "LAK", "program": "VASP 6.6.1", "values": {"formation energy": -3.659}, "notes_on_the_results": {"notes": ["Its formation energy is from bcc K (space group Im-3m), hcp Y (space group P6_3/mmc, ferromagnetic in LAK, unlike the real metal) and F₂ molecules."]}}, {"method": "MS2", "program": "VASP 6.6.1", "values": {"formation energy": -3.314}, "notes_on_the_results": {"notes": ["Its formation energy is from bcc K (space group Im-3m), hcp Y (space group P6_3/mmc, ferromagnetic in MS2, unlike the real metal) and F₂ molecules."]}}, {"method": "revTPSS", "program": "VASP 6.6.1", "notes": ["In our tests this functional took one or more elements, which it isn't run on, to energies that seem too low by over 0.1 eV per atom. A compound could do the same."], "values": {"formation energy": -3.295}}, {"method": "r²SCAN", "program": "our DFT code", "values": {"formation energy": -3.579, "cohesive energy": 4.77}, "vCPU_hours": 0.12, "longest_run": "Our DFT code, r²SCAN single point (20 atoms, 24 k-points, spin-polarised): 13 s on 4 vCPUs (AMD EPYC)", "notes_on_the_results": {"notes": ["Its formation energy is from bcc K (space group Im-3m), hcp Y (space group P6_3/mmc, ferromagnetic in r²SCAN, unlike the real metal; the moments lower it by about 40 meV per atom) and F₂ molecules."]}}, {"method": "r²SCAN+D3", "program": "our DFT code", "values": {"formation energy": -3.611}, "vCPU_hours": 0.12, "longest_run": "Our DFT code, r²SCAN+D3 single point (20 atoms, 24 k-points, spin-polarised): 14 s on 4 vCPUs (AMD EPYC)", "notes_on_the_results": {"notes": ["Its formation energy is from bcc K (space group Im-3m), hcp Y (space group P6_3/mmc, ferromagnetic in r²SCAN+D3, unlike the real metal; the moments lower it by about 40 meV per atom) and F₂ molecules."]}}, {"method": "r²SCAN+D4", "program": "our DFT code", "values": {"formation energy": -3.596}, "vCPU_hours": 0.2, "longest_run": "Our DFT code, r²SCAN+D4 relaxation (20 atoms, 24 k-points, 4 steps): 24 s on 16 vCPUs (Intel Xeon)", "notes_on_the_results": {"notes": ["Its formation energy is from bcc K (space group Im-3m), hcp Y (space group P6_3/mmc, ferromagnetic in r²SCAN+D4, unlike the real metal; the moments lower it by about 40 meV per atom) and F₂ molecules."]}}, {"method": "r²SCAN+rVV10", "program": "our DFT code", "values": {"formation energy": -3.607, "cohesive energy": 4.85}, "vCPU_hours": 0.18, "longest_run": "Our DFT code, r²SCAN+rVV10 single point (20 atoms, 120 k-points): 10 s on 16 vCPUs (AMD EPYC)", "notes_on_the_results": {"notes": ["Its formation energy is from bcc K (space group Im-3m), hcp Y (space group P6_3/mmc, ferromagnetic in r²SCAN+rVV10, unlike the real metal; the moments lower it by about 40 meV per atom) and F₂ molecules."]}}, {"method": "SCAN", "program": "VASP 6.6.1", "values": {"formation energy": -3.6}, "notes_on_the_results": {"notes": ["Its formation energy is from bcc K (space group Im-3m), hcp Y (space group P6_3/mmc, ferromagnetic in SCAN, unlike the real metal) and F₂ molecules."]}}], "hybrid functionals": [{"method": "B3LYP", "program": "our DFT code", "values": {"formation energy": -3.621}, "vCPU_hours": 0.42, "longest_run": "Our DFT code, B3LYP relaxation (20 atoms, 8 k-points, 5 steps): 41 s on 16 vCPUs (AMD EPYC)", "notes_on_the_results": {"notes": ["Its formation energy is from bcc K (space group Im-3m), hcp Y (space group P6_3/mmc, antiferromagnetic in the lowest state that our search found in B3LYP, unlike the real metal) and F₂ molecules."]}}, {"method": "HSE06", "program": "our DFT code", "values": {"formation energy": -3.462}, "vCPU_hours": 0.36, "longest_run": "Our DFT code, HSE06 relaxation (20 atoms, 8 k-points, 5 steps): 26 s on 16 vCPUs (AMD EPYC)", "notes_on_the_results": {"notes": ["Its formation energy is from bcc K (space group Im-3m), hcp Y (space group P6_3/mmc, ferromagnetic in the lowest state that our search found in HSE06, unlike the real metal; the moments lower it by about 50 meV per atom) and F₂ molecules."]}}, {"method": "HSE06+D3", "program": "our DFT code", "values": {"formation energy": -3.533}, "vCPU_hours": 0.35, "longest_run": "Our DFT code, HSE06+D3 relaxation (20 atoms, 8 k-points, 4 steps): 19 s on 16 vCPUs (AMD EPYC)", "notes_on_the_results": {"notes": ["Its formation energy is from bcc K (space group Im-3m), hcp Y (space group P6_3/mmc, antiferromagnetic in the lowest state that our search found in HSE06+D3, unlike the real metal) and F₂ molecules."]}}, {"method": "HSEsol", "program": "our DFT code", "values": {"formation energy": -3.476}, "vCPU_hours": 0.94, "longest_run": "Our DFT code, HSEsol relaxation (20 atoms, 8 k-points, 4 steps): 1.7 min on 16 vCPUs (Intel Xeon)", "notes_on_the_results": {"notes": ["Its formation energy is from bcc K (space group Im-3m), hcp Y (space group P6_3/mmc, ferromagnetic in the lowest state that our search found in HSEsol, unlike the real metal) and F₂ molecules."]}}, {"method": "PBE0", "program": "our DFT code", "values": {"formation energy": -3.475}, "vCPU_hours": 0.35, "longest_run": "Our DFT code, PBE0 relaxation (20 atoms, 8 k-points, 5 steps): 26 s on 16 vCPUs (AMD EPYC)", "notes_on_the_results": {"notes": ["Its formation energy is from bcc K (space group Im-3m), hcp Y (space group P6_3/mmc, ferromagnetic in the lowest state that our search found in PBE0, unlike the real metal) and F₂ molecules."]}}, {"method": "r²SCAN0", "program": "our DFT code", "values": {"formation energy": -3.647}, "vCPU_hours": 0.35, "longest_run": "Our DFT code, r²SCAN0 single point with band energies (20 atoms, 18 k-points, bands at 3 k-points): 23 s on 16 vCPUs (AMD EPYC)", "notes_on_the_results": {"notes": ["Its formation energy is from bcc K (space group Im-3m), hcp Y (space group P6_3/mmc, antiferromagnetic in the lowest state that our search found in r²SCAN0, unlike the real metal) and F₂ molecules."]}}, {"method": "r²SCANh", "program": "our DFT code", "values": {"formation energy": -3.607}, "vCPU_hours": 0.3, "longest_run": "Our DFT code, r²SCANh relaxation (20 atoms, 8 k-points, 4 steps): 17 s on 16 vCPUs (AMD EPYC)", "notes_on_the_results": {"notes": ["Its formation energy is from bcc K (space group Im-3m), hcp Y (space group P6_3/mmc, ferromagnetic in the lowest state that our search found in r²SCANh, unlike the real metal; the moments lower it by about 75 meV per atom) and F₂ molecules."]}}]}, "without_a_value": [{"methods": ["AM05 in VASP"], "why": "Our set-up doesn't run it."}, {"methods": ["optB88-vdW in VASP"], "why": "Our set-up doesn't run it."}, {"methods": ["r²SCAN-L in VASP"], "why": "Our set-up doesn't run it."}, {"methods": ["OFR2 in VASP"], "why": "Our set-up doesn't run it."}]}